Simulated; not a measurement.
{"formula": "CrO(PO4)", "space_group": "Cc", "property": "relaxed structure and formation energy", "method": {"name": "r²SCAN+U (U = 1 eV on Cr)", "program": "dft", "known_error": "On oxides and halides with a U in our tests, it missed measured formation enthalpies by 0.03 eV per atom and volumes by 1% on average. Its competing phases and elements may have used any of our builds. Put on one zero, their energies agreed within 0.13 meV per atom in nine of ten, but about one magnetic run in fifty ended in another state."}, "notes": ["The hull is built from a list of measured and predicted phases of these elements, in the same method. Most of those were relaxed by a learned potential and then loosely by DFT, which in a few left the potential's cell as it was.", "The energies of the metals with a U, and of O₂, F₂ and Cl₂, each have a shift that is fitted to measured formation enthalpies.", "A label such as O1 counts that element's sites, in the structure's order.", "The formation energy is relative to Cr's fitted energy, black P (measured enthalpies usually start from red P or else from white P, which lies higher) and O₂'s fitted energy.", "Its gap is called direct or indirect in the zone of the magnetic cell, which is twice as large as the crystal's primitive cell and folds its bands.", "In our tests on oxides, the gap in r²SCAN with a U missed measured ones by 0.5 eV on average, and was about as often too wide as too narrow.", "r²SCAN+U can choose the wrong magnetic order, or give one to a crystal that really has none."], "caution": "Some of these results are doubtful; see the notes after them.", "structure": {"cell": {"a": 7.198, "b": 6.843, "c": 7.162, "beta": 113.54}, "sites": [["Cr", "4a", 0, 0.2228, 0], ["P", "4a", 0.1995, 0.3777, 0.7025], ["O", "4a", 0.0485, 0.5098, 0.5384], ["O", "4a", 0.0826, 0.2379, 0.7847], ["O", "4a", 0.1827, 0.1407, 0.1811], ["O", "4a", 0.3041, 0.2394, 0.6044], ["O", "4a", 0.3577, 0.4958, 0.8725]], "relaxed_in": "r²SCAN+U (U = 1 eV on Cr)", "before_relaxation": {"source": "a calculated one from the Open Quantum Materials Database", "space_group": "Cc", "cell": {"a": 7.189, "b": 6.768, "c": 7.091, "beta": 116.49}, "sites": [["Cr", "4a", 0, 0.2294, 0], ["P", "4a", 0.2045, 0.3659, 0.7063], ["O", "4a", 0.0488, 0.498, 0.5286], ["O", "4a", 0.0879, 0.2228, 0.7867], ["O", "4a", 0.2005, 0.1553, 0.2015], ["O", "4a", 0.3124, 0.225, 0.6135], ["O", "4a", 0.3652, 0.487, 0.889]]}}, "values": {"formation_energy_eV_per_atom": -2.085, "energy_above_hull_meV_per_atom": 32, "band_gap_eV": 1.7, "gap_is_direct": false, "least_direct_gap_eV": 1.72, "density_g_per_cm3": 3.35, "volume_Å3_per_atom": 11.55, "magnetic_order": "antiferromagnetic", "kind_of_order_is_decided_in_this_method": true, "net_moment_μB_per_formula_unit": 0.0, "dimensions_of_bonding": 3, "is_polar": true, "nearest_neighbours_Å": {"P–O": 1.52, "Cr–O": 1.54}, "neighbours": {"Cr": "5 O (1 at 1.54, 3 at 1.86 and 1 at 1.88 Å) [CrO₅ square pyramid]", "P": "4 O (1 at 1.52 and 3 at 1.54 Å)", "O1, O2, O4 and O5": "1 P at 1.52 to 1.54 Å and 1 Cr at 1.86 to 1.88 Å (P–O–Cr 133 to 156°)", "O3": "1 Cr at 1.54 Å"}, "shortest_distances_of_other_pairs_Å": {"Cr–Cr": 3.95}, "lowest_mixture_of_other_formulas": [{"formula": "CrPO4", "space_group": "Imma", "share_of_atoms": 0.857, "formation_energy_eV_per_atom": -2.47, "structure_is_from": "the Materials Project"}, {"formula": "O2", "share_of_atoms": 0.143}], "energy_above_that_mixture_meV_per_atom": 32}, "notes_on_the_results": {"notes": ["DFT reaches this structure both by itself and after a learned potential has taken the relaxation's first steps. No distortion of lower symmetry was looked for, except any that an order of spins or orbitals brings, so the crystal may be unstable against one.", "Through its 5 O, Cr shares corners with 4 P. Through its 4 O, P shares corners with 4 Cr.", "Another structure of this formula, one from the Materials Project in space group P4/n, lies 5 meV per atom below the crystal. That structure has a formation energy of −2.090 eV per atom and 11.5 Å³ per atom, and is listed with 14 atoms in its primitive cell. On its own mesh of k-points, that structure's gap is 1.9 eV in r²SCAN+U (a full calculation may find another magnetic order, and a gap that differs by about 1 eV).", "Occupations of the d shells' natural orbitals, out of 1 for each spin, with U = 1 eV on Cr: Cr, majority 0.97, 0.46, 0.45, 0.43, 0.35 and minority 0.39, 0.34, 0.33, 0.31, 0.17.", "The electrons with a U may settle in several states, and this is the lowest that a search found in this cell."]}, "run_times": {"relaxation_and_ground_state": ["The learned potential PET-OMat, first guess at the structure, which DFT may not use (14 atoms): 11 s on 4 vCPUs (Intel Xeon).", "r²SCAN+U single point, 12 runs: from 10 s (14 atoms, 75 k-points, light settings) to 22 s (14 atoms, 75 k-points, spin-polarised) on 4 vCPUs (AMD EPYC), summing to 3.5 min.", "r²SCAN+U single point, 11 runs (spin-polarised): from 11 s (28 atoms, 32 k-points, light settings) to 32 s (28 atoms, 126 k-points) on 16 vCPUs, summing to 3.1 min.", "r²SCAN+U search for the lowest filling of the orbitals, 3 runs (spin-polarised, light settings): from 13 s to 34 s (both of those: 14 atoms, 18 k-points) on 4 vCPUs (AMD EPYC), summing to 66 s.", "r²SCAN+U relaxation, 2 runs (14 atoms, spin-polarised): 13 s (36 k-points, 7 steps) and 19 s (75 k-points, 8 steps) on 16 vCPUs (AMD EPYC).", "r²SCAN+U single point with band energies, 2 runs (28 atoms, 126 k-points, spin-polarised): 46 s (bands at 33 k-points) and 60 s (bands at 86 k-points) on 16 vCPUs (AMD EPYC).", "Together these used 1.7 vCPU-hours."]}}